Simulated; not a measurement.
{"formula": "V4O7F5", "space_group": "P1", "property": "refractive index and optical absorption", "method": {"name": "r²SCAN+U by independent particles, moved to HSE06's gap, without excitons, local fields, phonons or spin–orbit coupling", "program": "dft", "known_error": "We have no test on magnets, and in our tests on 54 other crystals with direct gaps over 1.2 eV, it missed the refractive index measured below the gap by 3% on average."}, "notes": ["The onsets share the error of HSE06's gap. In our tests on seven magnetic oxides of Ti or V, HSE06's gap was 0.9 to 2.2 eV wider than the measured one.", "The remaining notes are on the crystal's structure and ground state.", "r²SCAN+U can choose the wrong magnetic order, or give one to a crystal that really has none.", "A U can give moments to a compound with one d electron that really has none, as it does the metal SrVO₃, and VO₂, whose ions really pair."], "caution": "Some of these results are doubtful; see the notes after them.", "values": {"refractive_index_at_long_wavelengths": 2.08, "electronic_permittivity": 4.34, "refractive_index_at_589_nm": 2.2, "refractive_index_at_589_nm_by_polarisation": {"at 43° from a": 1.75, "at 32° from c": 2.27, "at 52° from b": 2.49}, "birefringence_at_long_wavelengths": 0.608, "birefringence_at_589_nm": 0.741, "abbe_number": null, "onset_of_direct_absorption_at_1_per_μm_eV": 2.82, "onset_above_band_gap_eV": 0.24, "onset_of_direct_absorption_at_10_per_μm_eV": 2.96, "direct_absorption_at_589_nm_per_μm": 0, "efficiency_of_an_ideal_solar_cell_0.5_μm_thick_by_direct_absorption_percent": 6.4}, "structure": {"cell": {"a": 5.066, "b": 5.217, "c": 7.421, "alpha": 88.02, "beta": 89.57, "gamma": 88.63}, "sites": [["V", "1a", 0, 0, 0], ["V", "1a", 0.06, 0.9926, 0.4949], ["V", "1a", 0.4739, 0.5205, 0.9287], ["V", "1a", 0.5554, 0.4859, 0.4284], ["O", "1a", 0.108, 0.0105, 0.7086], ["O", "1a", 0.2279, 0.7099, 0.0043], ["O", "1a", 0.2966, 0.7966, 0.4259], ["O", "1a", 0.4189, 0.5094, 0.717], ["O", "1a", 0.6155, 0.5078, 0.2156], ["O", "1a", 0.7329, 0.2344, 0.4998], ["O", "1a", 0.9286, 0.0111, 0.2105], ["F", "1a", 0.2284, 0.3045, 0.4149], ["F", "1a", 0.3212, 0.2081, 0.0077], ["F", "1a", 0.7167, 0.7982, 0.911], ["F", "1a", 0.797, 0.7319, 0.5123], ["F", "1a", 0.8055, 0.3057, 0.917]], "relaxed_in": "r²SCAN+U (U = 1 eV on V)", "starting_structure": "a calculated one from the Materials Project"}, "ground_state": {"method": "r²SCAN+U", "program": "dft", "energy_above_hull_meV_per_atom": 41, "magnetic_order": "antiferromagnetic"}, "notes_on_the_results": {"notes": ["Every transition is moved up by 1.36 eV, which makes the least direct gap 2.68 eV, as in HSE06. The band gap in HSE06 is 2.58 eV, and without phonons nothing is absorbed between the two.", "The transition across r²SCAN+U's least direct gap is forbidden or nearly so: its Kane energy 2|p|²/m is under 0.01 eV. The first transition at that point whose mean Kane energy is 1 eV or more lies 2.18 eV higher.", "Some polarisation reaches 1 per μm at 2.79 eV, and at 4.06 eV all of them do, a spread of 1.27 eV. The first polarisation lies at 43° from a and the last at 40° from c, 83° apart.", "Up to 10 eV, the mean ε₂, smoothed by 0.1 eV, has peaks of 2.3 at 3.1 eV, 6.4 at 5.4 eV and 5.9 at 6.5 eV.", "The mean index rises by 0.1292 from 656 to 486 nm, for an Abbe number of 9.3, which doesn't count, since the crystal absorbs at or near those wavelengths.", "Sunlight (AM1.5G) offers 5.3 mA/cm² above the band gap of 2.58 eV, of which a film 500 nm thick on a mirror, with no reflection at its front, absorbs 3.1 by direct transitions. With only the radiative loss of a perfect absorber with that gap, a film's efficiency would be 6.4%. That is as uncertain as the absorption near the edge.", "The shift exceeds the gap that it corrects, so the strength of the absorption near the edge is uncertain. Where that absorption is strong, the index is uncertain too, even at long wavelengths. In a magnet one shift for all transitions is crude, and those within an ion's own shell, which colour many such crystals, are missing.", "The remaining notes are on the crystal's structure and ground state.", "Another structure of this formula, one from the Materials Project in space group P1 too but with its atoms arranged differently, lies 30 meV per atom below the crystal."]}, "run_times": {"this_property": ["HSE06 single point with band energies (32 atoms, 16 k-points, bands at 2 k-points, spin-polarised): 2.1 min on 16 vCPUs (Intel Xeon).", "r²SCAN+U single point with independent-particle optics (32 atoms, 96 k-points, 48-point k-mesh for the optics, 257 bands, k·p interpolation between the k-points, spin-polarised): 5.3 min on 16 vCPUs (Intel Xeon).", "r²SCAN+U single point with independent-particle optics (32 atoms, 96 k-points, 1 k-point for the optics, 80 empty bands, spin-polarised): 3.3 min on 16 vCPUs (Intel Xeon).", "Together these used 2.9 vCPU-hours."]}}